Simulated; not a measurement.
{"material": "amorphous SiO₂/largely crystalline HfO₂ with an oxide layer of 50% Al and 50% Ce, at 10.9×10¹⁴ cations/cm²", "family": "thinner and thicker dipole layers between amorphous silica and largely crystalline hafnia", "design": {"dopant": "Al", "codopant": "Ce", "share": 50, "cations": 12}, "added_cations_1e14_per_cm2": {"Al": 5.44, "Ce": 5.44}, "method": "Learned potentials made this structure. NEP89 quenched the two films, and PET-MAD relaxed them, and then, with every mass set to 25 u, melted the middle of the stack at 5000 K, held it at 3200 K for 4.5 ps, cooled it to 1400 K in 9 ps and then to 100 K, and relaxed it. r²SCAN at 500 eV (PAW, Γ point, dipole correction) then relaxed it for up to 12 steps, towards 0.12 eV/Å. Atoms tagged 0 stayed where the potentials put them, and those tagged 2 moved as one body. The undoped stacks' and crystalline oxides' values were calculated beforehand in the DFT code, with the same PAW files. A threshold shift is the vacuum step of a blank, which is the same stack with a layer of HfO₂, less this stack's. The blank's layer has as many cations as this one. What HSE06 adds to the blank is taken from a blank with eight. No cell was tested for whether bonds still join the silica to the hafnia.", "check_against_measurements": "At this dose the method failed its check. With La, Al and Y, mean shifts from the blank were 0.37 V off, where predicting no shift gives 0.29, though the three came out in the measured order. From the stack with no layer, which wasn't the check's zero, they were 0.20 V off. The measured values were interpolated or scaled from other doses, and the other elements and quantities are unchecked at this one. Measured with Al alone, in other stacks: +40 mV for each 10¹⁴/cm² (Suarez-Segovia et al., IEEE Electron Device Letters), and +0.12 V for 0.56 nm of its oxide (Zheng et al., IEEE Transactions on Electron Devices, 2022). No measured shift was compared for Ce.", "limits": "There is no silicon channel, gate metal or fixed charge, and the layer was put at the interface by hand. The potentials have no explicit long-range electrostatics. PET-MAD's energies favour large dipoles more than r²SCAN's do, so it probably exaggerates differences between layers. The slab's free faces can set its gap. The melt's height is fixed by an assumed volume for each oxide, which the added thickness mostly repeats.", "note": "This is one small glass. Its step scatters from glass to glass by 0.6 to 1.2 V, depending on the layer, so only the mean of many is a prediction. A state's shares are as the DFT code divides it among the atoms, and another division would give other shares.", "zero_of_the_shifts": "The blank only adds HfO₂ to HfO₂, which should shift nothing, yet its vacuum step lies 0.41 ± 0.05 V from that of the stack with no layer, for an unknown cause. So the zero of these shifts is unsure by about that much, and those from the blank were mostly more negative than the measured ones.", "threshold_shift_of_all_cells_V": {"mean": -0.475, "standard_error": 0.065, "cells": 122, "mean_from_the_stack_with_no_layer": -0.058}, "r2SCAN": {"vacuum_step_hafnia_less_silica_eV": -1.271, "slab_gap_eV": 1.421, "highest_filled_state_shares": {"Si": 0.01, "O": 0.94, "Hf": 0.0, "Ce": 0.01, "Al": 0.04}, "lowest_empty_state_shares": {"Si": 0.0, "O": 0.03, "Hf": 0.0, "Ce": 0.97, "Al": 0.0}, "threshold_shift_V": -0.312, "largest_force_left_eV_per_angstrom": 0.677, "dopants": {"Al": {"effective_coordination_number": 4.05, "oxygen_bond_angstrom": 1.797, "share_of_its_oxygens_on_Si": 0.47, "share_of_its_oxygens_on_Hf": 0.32}, "Ce": {"effective_coordination_number": 4.85, "oxygen_bond_angstrom": 2.225, "share_of_its_oxygens_on_Si": 0.25, "share_of_its_oxygens_on_Hf": 0.66}}, "Si_O_Si_bridges": 41, "oxygens_on_one_Si": 14, "O_O_bonds": 0}, "structure_from_the_learned_potentials": {"cell_angstrom": [10.5, 10.5, 30.0], "elements": "Si Si O O O O O Si O O Si O O O Si O O O Si O O Si Si O O O O Si O O O O Si O Si O Si O Si O O O O O Si O Si Si Si O O Si Si O O O O O O Si O O O O O Si O Si Si O Si O O O O Hf O Hf Hf Hf O O O O O O Hf Hf Hf O O O Hf Hf Hf O O O O O Hf O O O O Hf Hf O O Hf O Hf O O O Hf Hf O O O Hf Hf O O Hf O Hf Hf O Hf O Hf O O O O O O O O O O O O O O O O O O Ce Ce Al O Ce Al O O O O Al O O O Al O Al Al O O Ce Ce O O Ce O O", "tags": "000111010100000011001001000110110001111011011111100000000101101100010110222122122112112112122112112122221111222212121212121111222122111111112222111111111111111111111111111111111", "positions_angstrom": [[7.484, 8.54, 6.13], [7.099, 0.85, 6.119], [1.597, 6.34, 5.788], [3.405, 1.675, 13.2], [5.506, 4.256, 12.046], [7.734, 8.644, 11.007], [4.735, 9.194, 8.797], [2.276, 9.168, 11.712], [6.748, 2.186, 5.253], [2.704, 4.536, 12.44], [2.865, 2.581, 6.256], [6.34, 3.605, 7.363], [8.898, 7.745, 6.177], [1.711, 3.65, 5.819], [1.023, 4.974, 6.43], [5.766, 0.5, 7.019], [2.372, 7.93, 12.799], [10.212, 1.525, 13.63], [5.43, 6.338, 5.894], [4.28, 2.982, 5.615], [6.571, 2.506, 10.464], [6.027, 9.98, 8.269], [9.657, 0.68, 7.949], [9.921, 2.904, 11.447], [5.428, 6.012, 7.509], [2.886, 7.628, 7.745], [1.308, 4.886, 8.032], [1.842, 3.986, 15.97], [4.407, 6.149, 13.46], [9.919, 5.189, 6.238], [6.772, 0.092, 9.521], [4.587, 3.979, 14.537], [6.574, 5.019, 8.146], [10.076, 2.051, 8.744], [5.82, 3.424, 5.822], [1.624, 3.014, 10.023], [7.094, 1.634, 11.74], [5.76, 0.818, 12.223], [3.4, 4.895, 13.851], [6.456, 7.503, 5.464], [3.726, 1.501, 10.455], [9.93, 4.589, 9.595], [7.07, 8.876, 7.679], [0.944, 9.998, 11.942], [5.7, 3.848, 10.545], [6.51, 4.966, 9.723], [9.42, 2.734, 12.995], [4.119, 0.966, 11.981], [8.132, 9.994, 10.223], [3.097, 2.569, 7.855], [2.08, 8.963, 5.659], [1.762, 10.338, 6.489], [2.645, 7.499, 6.14], [8.332, 1.097, 7.139], [2.472, 10.2, 7.933], [7.482, 9.965, 5.319], [10.321, 6.966, 8.189], [2.515, 8.654, 10.147], [4.007, 6.961, 5.451], [0.463, 5.754, 9.115], [9.08, 2.496, 17.742], [2.395, 1.121, 5.735], [9.324, 10.054, 9.101], [4.182, 3.913, 9.842], [0.201, 0.15, 6.819], [9.241, 6.435, 7.067], [7.943, 5.784, 7.759], [10.489, 3.089, 9.959], [3.154, 8.936, 8.667], [1.37, 6.238, 10.321], [3.107, 2.692, 9.497], [5.884, 4.93, 5.166], [5.608, 4.155, 22.817], [5.61, 7.655, 22.81], [8.135, 0.662, 23.011], [0.328, 7.503, 20.651], [8.132, 7.66, 23.008], [4.351, 0.655, 24.394], [7.869, 9.388, 18.811], [9.601, 4.157, 24.406], [2.881, 7.652, 23.001], [5.36, 6.042, 16.954], [1.57, 5.955, 21.233], [0.36, 0.668, 22.813], [1.499, 4.045, 19.054], [8.788, 5.67, 17.593], [4.352, 4.153, 24.4], [5.53, 1.092, 17.261], [2.693, 9.476, 19.294], [5.641, 2.407, 24.774], [6.746, 0.816, 19.063], [0.357, 4.155, 22.823], [9.601, 7.658, 24.395], [5.198, 4.16, 16.538], [8.154, 2.252, 19.496], [3.202, 2.401, 24.829], [7.264, 4.135, 19.362], [9.049, 7.966, 19.802], [0.393, 9.41, 24.757], [4.171, 0.555, 18.856], [1.769, 9.406, 23.29], [0.359, 7.654, 22.813], [2.885, 0.658, 23.004], [3.202, 9.403, 24.815], [6.835, 2.283, 21.191], [0.331, 0.822, 20.671], [5.617, 4.06, 20.63], [6.917, 4.928, 15.095], [8.451, 5.913, 24.828], [9.604, 0.659, 24.398], [5.612, 0.665, 22.815], [1.765, 2.405, 23.303], [1.547, 0.673, 19.072], [5.641, 9.406, 24.762], [3.95, 9.486, 20.864], [7.017, 5.908, 23.3], [5.371, 0.608, 20.673], [8.133, 4.158, 23.02], [9.15, 0.29, 19.718], [3.203, 5.908, 24.826], [8.021, 6.082, 19.38], [7.02, 9.41, 23.298], [0.472, 4.587, 16.587], [9.476, 3.946, 14.082], [5.273, 8.022, 16.728], [4.323, 2.463, 20.77], [4.35, 7.652, 24.39], [1.765, 5.902, 23.302], [8.454, 9.409, 24.826], [0.552, 4.204, 20.735], [0.392, 5.91, 24.774], [7.017, 2.409, 23.305], [5.053, 3.076, 18.336], [4.101, 8.464, 15.245], [1.326, 7.894, 18.967], [9.694, 5.654, 20.411], [6.801, 5.922, 21.152], [6.708, 7.606, 18.831], [6.647, 9.453, 20.969], [1.629, 2.396, 21.186], [8.453, 2.408, 24.834], [5.641, 5.907, 24.766], [0.393, 2.405, 24.777], [2.882, 4.154, 23.017], [4.392, 5.558, 20.199], [8.997, 8.892, 17.196], [2.225, 5.156, 14.89], [9.395, 9.523, 14.21], [9.266, 6.949, 15.247], [7.756, 2.544, 12.893], [2.956, 2.598, 18.958], [6.139, 8.249, 12.434], [2.486, 8.519, 14.589], [1.234, 9.419, 21.083], [3.284, 6.119, 11.221], [2.763, 1.239, 14.8], [1.83, 10.208, 14.489], [6.359, 9.74, 17.188], [5.018, 7.361, 11.044], [4.024, 1.088, 16.038], [8.651, 8.693, 15.474], [8.319, 0.645, 11.353], [4.058, 8.308, 18.375], [3.746, 9.88, 11.994], [5.916, 5.002, 13.549], [1.696, 2.506, 15.392], [0.228, 10.39, 13.546], [7.698, 6.465, 14.7], [9.685, 2.635, 20.683], [7.06, 6.369, 13.043], [0.153, 6.876, 17.007], [5.136, 7.519, 20.48], [3.151, 3.965, 16.957], [6.961, 8.032, 15.179], [8.844, 3.687, 16.133], [6.614, 2.598, 16.401], [1.439, 7.763, 15.801]]}, "structure_after_r2SCAN": {"cell_angstrom": [10.5, 10.5, 30.0], "elements": "Si Si O O O O O Si O O Si O O O Si O O O Si O O Si Si O O O O Si O O O O Si O Si O Si O Si O O O O O Si O Si Si Si O O Si Si O O O O O O Si O O O O O Si O Si Si O Si O O O O Hf O Hf Hf Hf O O O O O O Hf Hf Hf O O O Hf Hf Hf O O O O O Hf O O O O Hf Hf O O Hf O Hf O O O Hf Hf O O O Hf Hf O O Hf O Hf Hf O Hf O Hf O O O O O O O O O O O O O O O O O O Ce Ce Al O Ce Al O O O O Al O O O Al O Al Al O O Ce Ce O O Ce O O", "tags": "000111010100000011001001000110110001111011011111100000000101101100010110222122122112112112122112112122221111222212121212121111222122111111112222111111111111111111111111111111111", "positions_angstrom": [[7.484, 8.54, 6.13], [7.099, 0.85, 6.119], [1.597, 6.34, 5.788], [3.435, 1.788, 13.078], [5.453, 4.09, 11.976], [7.861, 8.614, 11.051], [4.735, 9.194, 8.797], [2.323, 9.259, 11.685], [6.748, 2.186, 5.253], [2.82, 4.731, 12.645], [2.865, 2.581, 6.256], [6.34, 3.605, 7.363], [8.898, 7.745, 6.177], [1.711, 3.65, 5.819], [1.023, 4.974, 6.43], [5.766, 0.5, 7.019], [2.468, 8.008, 12.764], [10.119, 1.692, 13.765], [5.43, 6.338, 5.894], [4.28, 2.982, 5.615], [6.628, 2.53, 10.308], [6.027, 9.98, 8.269], [9.657, 0.68, 7.949], [10.01, 2.804, 11.398], [5.428, 6.012, 7.509], [2.886, 7.628, 7.745], [1.308, 4.886, 8.032], [2.253, 3.952, 16.057], [4.887, 6.063, 13.533], [9.919, 5.189, 6.238], [6.771, 0.035, 9.556], [4.835, 3.788, 14.439], [6.574, 5.019, 8.146], [10.076, 2.051, 8.744], [5.82, 3.424, 5.822], [1.655, 3.061, 10.017], [7.113, 1.699, 11.628], [5.785, 0.975, 12.19], [3.763, 4.939, 13.939], [6.456, 7.503, 5.464], [3.79, 1.547, 10.366], [9.943, 4.592, 9.614], [7.07, 8.876, 7.679], [1.013, 10.128, 11.942], [5.685, 3.83, 10.456], [6.505, 4.998, 9.724], [9.439, 2.86, 12.89], [4.17, 1.04, 11.898], [8.152, 9.975, 10.248], [3.097, 2.569, 7.855], [2.08, 8.963, 5.659], [1.762, 10.338, 6.489], [2.645, 7.499, 6.14], [8.332, 1.097, 7.139], [2.472, 10.2, 7.933], [7.482, 9.965, 5.319], [10.321, 6.966, 8.189], [2.508, 8.671, 10.144], [4.007, 6.961, 5.451], [0.465, 5.76, 9.113], [9.615, 1.962, 17.446], [2.395, 1.121, 5.735], [9.326, 10.065, 9.107], [4.175, 3.975, 9.767], [0.201, 0.15, 6.819], [9.241, 6.435, 7.067], [7.943, 5.784, 7.759], [10.528, 3.093, 9.912], [3.154, 8.936, 8.667], [1.389, 6.248, 10.306], [3.124, 2.735, 9.465], [5.884, 4.93, 5.166], [6.004, 3.573, 22.398], [6.006, 7.074, 22.392], [8.531, 0.08, 22.592], [0.73, 6.912, 20.26], [8.528, 7.078, 22.589], [4.747, 0.073, 23.975], [8.2, 8.873, 18.498], [9.997, 3.576, 23.987], [3.277, 7.07, 22.582], [5.703, 5.661, 16.679], [1.96, 5.352, 20.803], [0.757, 0.086, 22.394], [1.697, 3.242, 18.583], [8.965, 5.236, 17.08], [4.749, 3.571, 23.981], [5.936, 0.66, 16.914], [3.079, 8.92, 18.891], [6.037, 1.825, 24.355], [7.126, 0.29, 18.668], [0.753, 3.574, 22.404], [9.997, 7.076, 23.976], [5.636, 3.778, 16.35], [8.569, 1.691, 19.146], [3.598, 1.819, 24.41], [7.741, 3.578, 18.93], [9.488, 7.412, 19.335], [0.789, 8.828, 24.338], [4.576, 0.009, 18.456], [2.166, 8.824, 22.871], [0.755, 7.072, 22.394], [3.281, 0.076, 22.585], [3.598, 8.821, 24.396], [7.226, 1.728, 20.778], [0.729, 0.252, 20.278], [6.009, 3.466, 20.165], [7.285, 4.53, 14.91], [8.848, 5.331, 24.409], [10.001, 0.077, 23.979], [6.008, 0.084, 22.396], [2.162, 1.824, 22.884], [1.923, 0.085, 18.662], [6.037, 8.824, 24.343], [4.343, 8.919, 20.458], [7.413, 5.326, 22.881], [5.732, 0.062, 20.288], [8.529, 3.577, 22.601], [9.527, -0.263, 19.361], [3.599, 5.326, 24.407], [8.401, 5.561, 18.958], [7.416, 8.828, 22.879], [0.811, 4.511, 16.535], [9.589, 4.212, 13.787], [5.612, 7.61, 16.291], [4.7, 1.868, 20.408], [4.746, 7.071, 23.971], [2.161, 5.321, 22.883], [8.85, 8.827, 24.407], [0.923, 3.617, 20.315], [0.788, 5.328, 24.355], [7.413, 1.827, 22.886], [5.503, 2.604, 18.118], [4.428, 8.442, 14.938], [1.761, 7.31, 18.604], [10.12, 5.09, 19.888], [7.2, 5.348, 20.707], [7.082, 7.111, 18.476], [7.061, 8.903, 20.544], [2.031, 1.817, 20.768], [8.85, 1.826, 24.415], [6.037, 5.325, 24.347], [0.789, 1.823, 24.358], [3.278, 3.572, 22.598], [4.772, 4.989, 19.842], [9.282, 8.452, 16.833], [2.741, 5.252, 15.142], [9.536, 9.542, 14.089], [9.752, 6.778, 14.783], [7.767, 2.704, 12.748], [3.319, 1.984, 18.56], [6.438, 7.769, 12.5], [2.738, 8.658, 14.488], [1.632, 8.844, 20.676], [3.275, 6.186, 11.248], [2.992, 1.307, 14.698], [1.991, 10.325, 14.43], [6.714, 9.289, 16.739], [5.054, 7.29, 11.083], [4.294, 1.072, 15.892], [8.912, 8.357, 15.101], [8.324, 0.668, 11.35], [4.463, 7.817, 17.96], [3.773, 9.974, 11.925], [6.261, 4.609, 13.415], [1.947, 2.554, 15.336], [0.323, 10.541, 13.55], [8.414, 5.784, 14.244], [10.06, 2.052, 20.368], [7.453, 5.85, 12.723], [0.472, 6.74, 16.662], [5.519, 6.942, 20.084], [3.598, 3.726, 16.943], [7.33, 7.526, 14.723], [9.276, 3.273, 15.991], [7.077, 2.165, 16.17], [1.786, 7.953, 15.767]]}, "run_times": ["melt and quench of 2 cells with the learned potential PET-MAD, 64 runs (177 atoms): 2,208 to 4,843 s each on 4 vCPUs (AMD EPYC, Intel Xeon).", "r²SCAN relaxation, 127 runs (177 atoms): 506 to 12,526 s each on 16 vCPUs (AMD EPYC, Intel Xeon).", "HSE06 single point, 4 runs (177 atoms): 598 to 713 s each on 16 vCPUs (AMD EPYC).", "r²SCAN relaxation, with no result as it passed its time limit: 21,604 s on 16 vCPUs (AMD EPYC)."]}